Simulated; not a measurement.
{"formula": "Pd3AgAu12", "space_group": "P4/mmm", "property": "plasma frequency and Fermi velocity", "method": {"name": "r²SCAN", "program": "The DFT code and BoltzTraP2 26.3.1", "known_error": "In our tests on 28 metals, its plasma frequencies missed the measured ones by 13% in the median and were mostly too high, most of all in the magnets Fe and FeSn, at 1.7 and 2.6 times the measured."}, "notes": ["BoltzTraP2 interpolated the bands from 1309 irreducible k-points. The sums over the Fermi surface are at 300 K, without spin–orbit coupling. The plasma frequency is Drude's, unscreened. All electrons are taken to have one mean free path λ, which isn't calculated. Correlations that make electrons heavier are left out."], "structure": {"cell": {"a": 4.088, "c": 16.253}, "sites": [["Pd", "1a", 0, 0, 0], ["Pd", "2g", 0, 0, 0.2483], ["Ag", "1b", 0, 0, 0.5], ["Au", "1c", 0.5, 0.5, 0], ["Au", "1d", 0.5, 0.5, 0.5], ["Au", "2h", 0.5, 0.5, 0.2481], ["Au", "4i", 0, 0.5, 0.124], ["Au", "4i", 0, 0.5, 0.3723]], "relaxed_in": "r²SCAN", "starting_structure": "a calculated one from the Alexandria database"}, "values": {"plasma_frequency_eV": 6.9, "rms_fermi_velocity_1e5_m_per_s": 9.75, "resistivity_times_mean_free_path_1e-16_ohm_m2": 10.7, "lowest_plasma_frequency_eV": 6.81, "highest_plasma_frequency_eV": 7.07, "resistivity_times_mean_free_path_along_best_axis_1e-16_ohm_m2": 10.1, "resistivity_times_mean_free_path_along_worst_axis_1e-16_ohm_m2": 11.0}, "ground_state": {"method": "r²SCAN", "program": "dft", "energy_above_hull_meV_per_atom": 3, "magnetic_order": "none"}, "notes_on_the_results": {"notes": ["The plasma frequency is 6.81 eV in the ab plane and 7.07 along c, with a root mean square of 6.90. On their own k-mesh, these sums have 0.33 states per eV and atom at the Fermi level.", "The resistivity times λ is 11.0 × 10⁻¹⁶ Ω m² in the ab plane and 10.1 along c, with a harmonic mean of 10.7."]}, "run_times": {"this_property": ["r²SCAN single point with band energies, 11 runs (16 atoms, 196 k-points): from 19 s (bands at 40 k-points) to 94 s (bands at 320 k-points) on 16 vCPUs, summing to 10 min.", "BoltzTraP2, band interpolation and Boltzmann transport, 5 runs (16 atoms, 13 bands): from 9 s (40 irreducible k-points) to 26 s (1,309 irreducible k-points) on 4 vCPUs (AMD EPYC), summing to 78 s.", "Together these used 2.8 vCPU-hours."]}}